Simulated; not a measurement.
{"formula": "Ag2MgSiSe3S", "space_group": "Cm", "property": "point defect", "of": {"defect": "F on Se's site", "site": ["Se", "4b", 0.1082, 0.2273, 0.7121]}, "method": {"name": "DD-RSH-CAM supercell at one k-point, with the atoms held where r²SCAN left them after a search in PBEsol, and corrected for its size", "program": "VASP 6.6.1, with our DFT code for the band gap and the permittivities, and pydefect 0.10.1 for the correction", "known_error": "Seventeen donors' levels were 0.19 eV from measured ones on average, but the six deeper than 0.1 eV were 0.4 off and the worst 1.7."}, "notes": ["Charges from +1 to −1 were calculated, in a supercell of 48 atoms whose images lie 10.8 Å apart. There, at one mean-value k-point, away from Γ, VASP relaxed twelve defect structures with PBEsol, and then, with r²SCAN, the best at each charge that the defect held. A relaxation stops, often at its first step in the second functional, once it is predicted to gain under 4 meV more in the first or 8 meV in the second, and that gain is counted. One that runs out of steps may have up to 50 meV left. The size correction (after Kumagai and Oba) uses a static permittivity of 8.3 to 8.6 by axis. Of two sites it is on the one that is lowest at a charge of +1, by 0.14 eV in PBEsol. Its other charges were started only there, and on another site its levels may differ.", "VASP then ran DD-RSH-CAM on four of the defect's structures and on the perfect cell, with the atoms held. Those are the states that were stable in r²SCAN or might become so, and the hybrid hasn't tested any other charge. The valence-band top is the perfect cell's highest level, moved by r²SCAN's step from its k-point to the true top, and the gap of 2.4 eV is DD-RSH-CAM's by our DFT code. DD-RSH-CAM's share of exact exchange falls from 100% at short range to 17% at long range, which is the inverse of the crystal's electronic permittivity, and is half way between at 0.4 Å.", "Only the nearest neighbours are listed, so longer bonds may be left out.", "The remaining notes are on the crystal's structure and ground state.", "r²SCAN puts Cu's and Ag's filled d levels too high, so such a compound's gap is typically 0.6 to 1.1 eV too narrow, and can close."], "caution": "Some of these results are doubtful; see the notes after them.", "structure": {"cell": {"a": 7.998, "b": 8.095, "c": 7.183, "beta": 123.52}, "sites": [["Ag", "4b", 0, 0.2327, 0], ["Mg", "2a", 0.4898, 0, 0.482], ["Si", "2a", 1.0006, 0, 0.4858], ["Se", "2a", 0.6573, 0, 0.2548], ["Se", "4b", 0.1082, 0.2273, 0.7121], ["S", "2a", 0.1167, 0, 0.2787]], "relaxed_in": "r²SCAN", "starting_structure": "a calculated one from the Open Quantum Materials Database"}, "values": {"host_band_gap_eV": 2.43, "stable_charges": [1, -1], "transition_levels": [{"charges": "+1/-1", "above_valence_band_eV": 1.91, "below_conduction_band_eV": 0.52}]}, "ground_state": {"method": "r²SCAN", "program": "our DFT code", "energy_above_hull_meV_per_atom": 54, "magnetic_order": "none"}, "notes_on_the_results": {"notes": ["As the Fermi level rises through the gap, the defect's charge goes from +1 to −1. (+1/−1) lies 1.91 eV above the valence-band top and 0.52 eV below the conduction-band bottom. It takes more than one electron at once (negative U), and there the charge 0 lies 0.26 eV higher.", "Counting from the valence-band top, the study from r²SCAN's energies, in HSE06's gap of 1.9 eV, has (+1/−1) at 1.48 eV. That puts (+1/−1) 0.42 eV below HSE06's conduction-band bottom.", "At a charge of +1, it has 1 Si at 1.72 Å and 1 Mg at 2.11 Å, where Se had 1 Si at 2.29 Å, 1 Mg at 2.60 Å and 2 Ag at 2.65 Å (of which 2 Ag are now 4.14 to 4.20 Å away), and lies 1.0 Å off the site, and 2 Ag atoms have moved 0.8 Å away from the defect's site. At a charge of −1, it has 1 Mg at 1.83 Å and 2 Ag at 2.47 to 2.62 Å, where Se had 1 Si at 2.29 Å, 1 Mg at 2.60 Å and 2 Ag at 2.65 Å (of which 1 Si is now 3.39 Å away), and lies 1.3 Å off the site, and one Mg atom has moved 0.8 Å towards the defect's site.", "At a charge of +1, DD-RSH-CAM leaves a force of 0.8 eV/Å, net of any in the perfect cell, on an atom, so that state might gain up to some tenths of an eV by relaxing."]}, "run_times": {"this_property": ["Our DFT code, r²SCAN DFPT permittivity and Born charges with their ground state (8 atoms, 128 k-points, further k-points of its own for the field's response): 68 s on 16 vCPUs (AMD EPYC).", "Our DFT code, RPA@r²SCAN dielectric matrix at one q-point with its ground state (8 atoms, 4 k-points, 809 empty bands, 150 eV screening cutoff): 29 s on 16 vCPUs (AMD EPYC).", "Our DFT code, DD-RSH-CAM single point (8 atoms, 75 k-points): 77 s on 16 vCPUs (AMD EPYC).", "Our DFT code, DD-RSH-CAM's screened stand-in single point with band energies (8 atoms, 75 k-points, bands at 1 k-point): 1.7 min on 16 vCPUs (AMD EPYC).", "Our DFT code, r²SCAN single point (8 atoms, 60 k-points): 12 s on 4 vCPUs (AMD EPYC).", "Our DFT code, HSE06 single point with band energies (8 atoms, 75 k-points, bands at 1 k-point): 1.7 min on 16 vCPUs (AMD EPYC).", "Our DFT code, r²SCAN single point with band energies (8 atoms, 100 k-points, bands at 4 k-points): 18 s on 4 vCPUs (AMD EPYC).", "Our DFT code, r²SCAN DFPT Γ-point phonons, permittivity and Born charges with their ground state (8 atoms, 128 k-points, further k-points of its own for the field's response): 88 s on 16 vCPUs (AMD EPYC).", "pydefect, finite-size charge corrections, 16 runs: 2 to 4 s each on 4 vCPUs (AMD EPYC), summing to 48 s.", "Its runs, timed or not, include those on the perfect crystal, and the semilocal search for the defect's structures."]}}